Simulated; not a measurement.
{"formula": "FeSb2O6", "space_group": "P4_2/mnm", "property": "magnetic ground state among collinear orders", "method": {"name": "r²SCAN", "program": "dft", "known_error": "On oxides and halides that come out as metals without a U in our tests, it told rightly whether a magnet has a net moment or is an antiferromagnet in 25 of 44, and gave moments to 32 of 38 that have no magnetic order. Its competing phases and elements may have used any of our builds. Put on one zero, their energies agreed within 0.13 meV per atom in nine of ten, but about one magnetic run in fifty ended in another state."}, "notes": ["The moments are spins alone, and a site's is that within a sphere whose radius is about 0.4 of its atom's shortest bond.", "A label such as O1 counts that element's sites, in the structure's order.", "The values with spin–orbit coupling rest on a further run, with no atom moved and the spins started along c. All the others leave it out.", "Moments that are too large can reverse the polarisation's sign, as they do in iron.", "In our tests r²SCAN made most magnetic metals' net moments too large, a few by over half. A weak moment can be several times too large, and even a large one may not be real.", "Without a U, r²SCAN can turn an insulating oxide or halide with moments into a metal."], "caution": "Some of these results are doubtful; see the notes after them.", "structure": {"cell": {"a": 4.685, "c": 9.411}, "sites": [["Fe", "2a", 0, 0, 0], ["Sb", "4e", 0, 0, 0.3324], ["O", "4f", 0.3099, 0.3099, 0], ["O", "8j", 0.3022, 0.3022, 0.3283]], "relaxed_in": "r²SCAN", "starting_structure": "a calculated one from the Materials Project"}, "values": {"magnetic_order": "ferromagnetic", "kind_of_order_is_decided_in_this_method": false, "net_moment_μB_per_formula_unit": 4.13, "magnetisation_T": 0.47, "site_moments_μB": {"Fe": 3.54, "O1": 0.05, "O2": 0.05}, "spin_polarisation_at_fermi_level_percent": -85, "with_spin_orbit": {"sizes_of_spin_moments_μB": {"Fe": 3.55}, "net_spin_moment_μB_per_formula_unit": 4.17}, "without_it_on_the_same_k_points": {"sizes_of_spin_moments_μB": {"Fe": 3.55}, "net_spin_moment_μB_per_formula_unit": 4.17}, "list_of_orders": [{"order": "parallel spins", "energy_meV_per_magnetic_atom": 0}, {"order": "spins opposed in half of the Fe–Fe pairs at 4.69 Å, half at 5.75 Å and all at 6.63 Å", "energy_meV_per_magnetic_atom": 3.3}, {"order": "spins opposed in half of the Fe–Fe pairs at 4.69 Å, half at 5.75 Å and half at 6.63 Å", "energy_meV_per_magnetic_atom": 6.9}, {"order": "spins opposed in none of the Fe–Fe pairs at 4.69 Å, half at 5.75 Å and none at 6.63 Å", "energy_meV_per_magnetic_atom": 11.2}, {"order": "spins opposed in all of the Fe–Fe pairs at 4.69 Å, half at 5.75 Å and none at 6.63 Å", "energy_meV_per_magnetic_atom": 16.8}]}, "ground_state": {"method": "r²SCAN", "program": "dft", "energy_above_hull_meV_per_atom": 16}, "notes_on_the_results": {"notes": ["By their coarse meshes of k-points, the list's energies can be several meV off.", "The polarisation is averaged over about 0.1 eV, and is negative since it favours the minority spin.", "In r²SCAN+U the crystal comes out antiferromagnetic instead.", "Learned potentials relaxed some other structures of this formula and put them higher, and DFT didn't calculate them, so one may still be lower.", "The magnetic order is undecided, since the lowest states are too close to rank with confidence. One of them has opposed spins and no net moment, and the values are for another.", "This is the lowest state found from seven collinear starts. The list's distances and energies, per Fe, are from rougher runs with fewer k-points, on the structure relaxed from parallel spins. With the full k-points, and relaxed only where that promised a gain, the best other state lies 3.4 meV per Fe higher. The best other state turns over less often than the simplest orders do, as with two layers up and two down, or unevenly, as with one spin in four. Against parallel spins, the lowest of the simplest lies at +17.4 meV per Fe with the full k-points. The list leaves out further states, from +24 up."]}}